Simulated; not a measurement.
{"formula": "Li3PuN3", "space_group": "I4/mmm", "property": "relaxed structure and formation energy", "method": {"name": "r²SCAN", "program": "dft", "known_error": "On compounds of Pa to Cm in our tests, with or without rVV10, it missed over 50 measured formation enthalpies by 0.07 to 0.08 eV per atom and 147 volumes by 2.2% on average."}, "notes": ["A learned potential took the relaxation's first steps, and DFT finished it. No distortion of lower symmetry was looked for, except any that an order of spins or orbitals brings, so the crystal may be unstable against one.", "The values with spin–orbit coupling rest on a further run, with no atom moved and the spins started along c. All the others leave it out. With Pa to Cm we haven't tested the coupling's effect on the formation energy against measurement, and it can differ much between functionals and between programs.", "The hull is built from a list of measured and predicted phases of these elements, in the same method. Most of those were relaxed by a learned potential and then loosely by DFT, which in a few left the potential's cell as it was.", "In our tests the cohesive energies of Th to Cm missed by up to 1 eV per atom.", "The density takes Pu's mass number as 244.", "The states at the Fermi level are averaged over about 0.1 eV.", "A label such as Li1 counts that element's sites, in the structure's order.", "The formation energy is relative to bcc Li, distorted δ-Pu (not its usual form, antiferromagnetic in r²SCAN, unlike the real metal) and N₂ molecules.", "A partly filled 5f shell has several states in r²SCAN, and a calculation can end in one that is up to 0.1 eV per atom above the lowest, with another gap and another ranking of the magnetic orders. In our tests, r²SCAN's volumes for metals with moments on plutonium ran from 6% too small to 10% too large. An order of the 5f electrons can distort a crystal far more here than it really does: in our tests it strained a cubic one by 3.5%.", "The moments on plutonium are the spins alone, without the orbital moment, which opposes the spin and is usually as large or larger. The real moments on plutonium, and their order, may be quite different, and in many such metals they vanish.", "Plutonium has no stable isotope, so this crystal is radioactive.", "r²SCAN can give a metal moments that are too large, or that the real one lacks, and can choose the wrong order."], "caution": "Some of these results are doubtful; see the notes after them.", "structure": {"cell": {"a": 6.11, "c": 8.614}, "sites": [["Li", "4c", 0, 0.5, 0], ["Li", "8f", 0.25, 0.25, 0.25], ["Pu", "2a", 0, 0, 0], ["Pu", "2b", 0, 0, 0.5], ["N", "4e", 0, 0, 0.2329], ["N", "8h", 0.2663, 0.2663, 0]], "relaxed_in": "r²SCAN", "before_relaxation": {"source": "a calculated one from the Alexandria database", "space_group": "Pm-3m", "cell": {"a": 4.32}, "sites": [["Li", "3c", 0, 0.5, 0.5], ["Pu", "1a", 0, 0, 0], ["N", "3d", 0.5, 0, 0]]}}, "values": {"formation_energy_eV_per_atom": -0.885, "energy_above_hull_meV_per_atom": 0, "cohesive_energy_eV_per_atom": 4.08, "band_gap_eV": 0.0, "states_at_fermi_level_per_eV_per_atom": 0.05, "unenhanced_sommerfeld_coefficient_mJ_per_K2_per_mol_of_atoms": 0.12, "density_g_per_cm3": 6.34, "volume_Å3_per_atom": 11.48, "magnetic_order": "ferrimagnetic", "kind_of_order_is_decided_in_this_method": false, "net_moment_μB_per_formula_unit": 1.0, "formation_energy_with_spin_orbit_eV_per_atom": -0.941, "band_gap_with_spin_orbit_eV": 0.0, "states_at_fermi_level_with_spin_orbit_per_eV_per_atom": 0.06, "dimensions_of_bonding": 3, "is_polar": false, "nearest_neighbours_Å": {"Pu–N": 2.01, "Li–N": 2.16}, "neighbours": {"Li1": "4 N at 2.16 Å [LiN₄ square, angles 83 to 97°]", "Li2": "4 N (2 at 2.16 and 2 at 2.17 Å) [LiN₄ square]", "Pu1": "6 N (2 at 2.01 and 4 at 2.30 Å, the nearest two 180° apart) [PuN₆ octahedron, uneven bonds]", "Pu2": "6 N (4 at 2.02 and 2 at 2.30 Å) [PuN₆ octahedron, uneven bonds]", "N1": "2 Pu at 2.01 and 2.30 Å and 4 Li at 2.17 Å", "N2": "2 Pu at 2.02 and 2.30 Å and 4 Li at 2.16 Å"}, "shortest_distances_of_other_pairs_Å": {"Li–Li": 3.05, "Li–Pu": 3.05}, "lowest_mixture_of_other_formulas": [{"formula": "Li2PuN2", "space_group": "P-3m1", "share_of_atoms": 0.714, "formation_energy_eV_per_atom": -1.065, "structure_is_by_analogy": true}, {"formula": "LiN", "space_group": "Immm", "share_of_atoms": 0.286, "formation_energy_eV_per_atom": -0.388, "structure_is_from": "OQMD"}], "energy_above_that_mixture_meV_per_atom": -13}, "notes_on_the_results": {"notes": ["The crystal's relaxation began in space group Pm-3m with 7 atoms in the primitive cell, and didn't keep that symmetry.", "Through its 4 N, each Li shares edges with 4 Pu, and corners with 12 Li (Li–N–Li 90 to 173°). Through its 6 N, each Pu shares edges with 12 Li, and corners with 6 Pu (Pu–N–Pu 180°).", "Another structure of this formula, one from Alexandria in space group Pm-3m, lies 14 meV per atom above the crystal.", "The magnetic order is undecided, since the orders that were compared may have ended in different structures or states.", "The starting structure's symmetry leaves electrons in a partly filled degenerate level, so strains that split it were tried too, and led to this state.", "Spin–orbit coupling, which the search of orders leaves out, splits an f shell's levels by itself, so the real crystal may gain nothing by distorting.", "It has no gap, as the valence and conduction bands overlap, by at least 0.24 eV. DFT can miss strong correlation in the 5f bands of plutonium, so the real states at the Fermi level may be quite different.", "With spin–orbit coupling it has no gap, as the valence and conduction bands, of both spins together, overlap by at least 0.43 eV. Without it there is none, as they overlap by at least 0.24 eV. The two overlaps come from different k-points, so a change in them needn't all be the coupling's.", "Its bands, in r²SCAN, touch or overlap only slightly, and that functional can close a real gap."]}, "run_times": {"relaxation_and_ground_state": ["The learned potential PET-OMat, first guess at the structure, which DFT may not use (7 atoms): 13 s on 4 vCPUs (Intel Xeon).", "r²SCAN single point, 26 runs: from 5 s (7 atoms, 500 k-points, light settings) to 85 s (14 atoms, 192 k-points, spin-polarised, light settings) on 4 vCPUs (Intel Xeon), summing to 10 min.", "r²SCAN single point, 16 runs (spin-polarised): from 11 s (14 atoms, 4×4×4 k-mesh, light settings) to 55 s (14 atoms, 192 k-points, light settings) on 16 vCPUs, summing to 6.1 min.", "r²SCAN relaxation (7 atoms, 500 k-points, spin-polarised, 4 steps): 39 s on 4 vCPUs (Intel Xeon).", "r²SCAN relaxation, 7 runs (14 atoms, spin-polarised): from 22 s (8×8×8 k-mesh, 2 steps) to 6.7 min (6×6×6 k-mesh, 15 steps) on 16 vCPUs, summing to 12 min.", "r²SCAN single point with band energies, 5 runs (14 atoms, 8×8×8 k-mesh, spin-polarised): from 30 s (bands at 679 k-points) to 85 s (bands at 244 k-points) on 16 vCPUs, summing to 4.0 min.", "r²SCAN single point with density of states (14 atoms, 5×5×5 k-mesh, 10×10×10 k-mesh for the density of states, spin-polarised): 24 s on 16 vCPUs (Intel Xeon).", "r²SCAN+SOC single point with density of states (14 atoms, 5×5×5 k-mesh, 10×10×10 k-mesh for the density of states): 85 s on 16 vCPUs (AMD EPYC).", "r²SCAN+SOC single point with band energies (14 atoms, 5×5×5 k-mesh, bands at 18 k-points): 53 s on 16 vCPUs (AMD EPYC).", "Together these used 7.5 vCPU-hours."]}}